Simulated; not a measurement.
{"formula": "Cu3ZnTe4", "space_group": "P-43m", "property": "plasma frequency and Fermi velocity", "method": {"name": "r²SCAN", "program": "The DFT code and BoltzTraP2 26.3.1", "known_error": "In our tests on 28 metals, its plasma frequencies missed the measured ones by 13% in the median and were mostly too high, most of all in the magnets Fe and FeSn, at 1.7 and 2.6 times the measured."}, "notes": ["BoltzTraP2 interpolated the bands from 140 irreducible k-points. The sums over the Fermi surface are at 300 K, without spin–orbit coupling. The plasma frequency is Drude's, unscreened. All electrons are taken to have one mean free path λ, which isn't calculated. Correlations that make electrons heavier are left out."], "values": {"plasma_frequency_eV": 4.11, "rms_fermi_velocity_1e5_m_per_s": 5.3, "resistivity_times_mean_free_path_1e-16_ohm_m2": 18.0}, "structure": {"cell": {"a": 5.772}, "sites": [["Cu", "3c", 0, 0.5, 0.5], ["Zn", "1b", 0.5, 0.5, 0.5], ["Te", "4e", 0.2302, 0.2302, 0.2302]], "relaxed_in": "r²SCAN", "starting_structure": "a calculated one from the Alexandria database"}, "ground_state": {"method": "r²SCAN", "program": "dft", "energy_above_hull_meV_per_atom": 83, "magnetic_order": "none"}, "notes_on_the_results": {"notes": ["On their own k-mesh, these sums have 0.55 states per eV and atom at the Fermi level."]}, "run_times": {"this_property": ["r²SCAN single point with band energies, 2 runs (8 atoms, 256 k-points): 23 s (bands at 28 k-points) and 29 s (bands at 55 k-points) on 4 vCPUs (Intel Xeon).", "r²SCAN single point with band energies, 3 runs (8 atoms, 256 k-points): from 16 s to 38 s (both of those: bands at 320 k-points) on 16 vCPUs, summing to 71 s.", "BoltzTraP2, band interpolation and Boltzmann transport, 3 runs (8 atoms, 8 bands): from 4 s (28 irreducible k-points) to 4 s (140 irreducible k-points) on 4 vCPUs (Intel Xeon), summing to 12 s.", "Together these used 23 vCPU-minutes."]}}